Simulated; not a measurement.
{"formula": "K3Ti2NbO8", "space_group": "P-3m1", "property": "spin–orbit splittings at the band edges", "method": {"name": "r²SCAN with spin–orbit coupling", "program": "dft", "known_error": "In our tests on 11 semiconductors with no atom heavier than tellurium, r²SCAN's split-off energies were typically 5% under the measured ones (in Carrier and Wei, arXiv:cond-mat/0403409), while its gaps are usually too narrow, and its spin splittings have had only one test against measurement (Sakano et al., arXiv:1205.3005)."}, "notes": ["The bands, and so the gap, were made self-consistent with spin–orbit coupling, with no atom moved.", "The crystal has an inversion, which with time reversal keeps every level twofold, so no band's spins are split.", "The remaining notes are on the crystal's structure and ground state.", "In a wide-gap oxide of Ti, V, Nb, Ta, Mo or W, the gap in r²SCAN is typically 0 to 15% below the measured edge of absorption, by our tests."], "values": {"r²SCAN_gap_without_the_coupling_eV": 3.06, "r²SCAN_gap_with_the_coupling_eV": 3.03, "valence_top_at": "M", "conduction_bottom_at": "Γ", "valence_spin_splitting_meV": 0, "valence_spin_splitting_coefficient_α_eV_Å": 0, "conduction_spin_splitting_meV": 0, "conduction_spin_splitting_coefficient_α_eV_Å": 0}, "structure": {"cell": {"a": 5.798, "c": 7.435}, "sites": [["K", "1a", 0, 0, 0], ["K", "2d", "1/3", "2/3", 0.3159], ["Ti", "2d", "1/3", "2/3", 0.7502], ["Nb", "1b", 0, 0, 0.5], ["O", "2d", "1/3", "2/3", 0.9776], ["O", "6i", 0.1609, 0.8391, 0.6562]], "relaxed_in": "r²SCAN", "starting_structure": "a calculated one from the Alexandria database"}, "ground_state": {"method": "r²SCAN", "program": "dft", "energy_above_hull_meV_per_atom": 57, "magnetic_order": "none"}, "notes_on_the_results": {"notes": ["Without the coupling, neither edge is a threefold level that lies clear of the other bands, so no split-off energy is given."]}, "run_times": {"this_property": ["r²SCAN+SOC single point with band energies (14 atoms, 48 k-points, with a search for the band edges over many further k-points): 10 s on 16 vCPUs (Intel Xeon)."]}}